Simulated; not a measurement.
{"formula": "RbK2AsO4", "space_group": "I-42m", "property": "Bader charges", "method": {"name": "r²SCAN, with Bader's analysis of the density", "program": "our DFT code", "known_error": "In our tests on over 100 crystals, our DFT code's and VASP's mean charges of an element differed by 0.01 e in the median, and by about 0.3 e at most, in perchlorates, where our DFT code's match a calculation with all the electrons."}, "notes": ["A Bader charge is not an oxidation state: in a salt it's usually smaller, and in an alloy it also counts how the atoms share the space.", "Our own script averages the atoms' charges, and gives any maximum of the density on a bond between two like atoms of a non-metal or metalloid to those atoms.", "The remaining notes are on the crystal's structure and ground state.", "The gap in r²SCAN is typically 20 to 30% too narrow, by our tests."], "caution": "The crystal's structure or ground state is in some doubt; see the notes after the results.", "structure": {"cell": {"a": 6.432, "c": 7.44}, "sites": [["Rb", "2a", 0, 0, 0], ["K", "4d", 0, 0.5, 0.25], ["As", "2b", 0, 0, 0.5], ["O", "8i", 0.1542, 0.1542, 0.3708]], "relaxed_in": "r²SCAN", "starting_structure": "a calculated one, made by putting other elements into a structure from the Materials Project or the Crystallography Open Database and relaxing it with the learned potential PET-OMat"}, "values": {"mean_charges_e": {"Rb": 0.87, "K": 0.85, "As": 2.75, "O": -1.33}, "mean_basin_volumes_Å3": {"Rb": 27.9, "K": 20.5, "As": 8.3, "O": 19.2}}, "ground_state": {"method": "r²SCAN", "program": "our DFT code", "energy_above_hull_meV_per_atom": 36, "magnetic_order": "none"}, "notes_on_the_results": {"notes": ["The remaining notes are on the crystal's structure and ground state.", "The crystal's relaxation moved far from the starting structure."]}, "run_times": {"this_property": ["Our DFT code, r²SCAN single point with Bader charges (8 atoms, 256 k-points): 18 s on 4 vCPUs (Intel Xeon)."]}}